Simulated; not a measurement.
{"formula": "Zn2SnSiP4", "space_group": "I-4", "property": "point defect", "of": {"defect": "Gd on Zn's site", "site": ["Zn", "2c", 0, 0.5, 0.25]}, "method": {"name": "r²SCAN supercell at one k-point, searched from several starting structures in PBEsol, relaxed in VASP, given its energies by single points in our DFT code, corrected for its size, and set against HSE06's band edges, with the 4f electrons of Gd held in the core, as many as Gd³⁺ has, but only in VASP", "program": "VASP 6.6.1 for the supercells' structures, with our DFT code for their energies, our DFT code for the band edges and the permittivity, and pydefect 0.10.1 for the correction", "known_error": "This sort of defect wasn't checked systematically, but donors' levels deeper than 0.1 eV were 0.4 eV from measured ones on average, and anion vacancies' 0.6 eV; any level at which the 4f shell of Gd gains or loses an electron is missing, and so is any charge that needs one; formation energies were 0.5 eV off for Schottky and Frenkel pairs, nearly all in halides, and a like calculation of neutral oxygen vacancies was 0.8 eV off. All those tests but the oxygen vacancies' had VASP's energies for the supercells, and not our DFT code's. The cells weren't relaxed again in our DFT code, which would usually change the energies only slightly. A capture's relaxation and emission peak are more sensitive to that."}, "notes": ["The remaining notes are on the crystal's structure and ground state.", "The gap in r²SCAN is typically 20 to 30% too narrow, by our tests."], "caution": "Some of these results are doubtful; see the notes after them.", "structure": {"cell": {"a": 5.512, "c": 10.9}, "sites": [["Zn", "2a", 0, 0, 0], ["Zn", "2c", 0, 0.5, 0.25], ["Sn", "2b", 0, 0, 0.5], ["Si", "2d", 0, 0.5, 0.75], ["P", "8g", 0.2284, 0.2482, 0.8667]], "relaxed_in": "r²SCAN", "starting_structure": "a calculated one from the Open Quantum Materials Database"}, "values": {"host_band_gap_eV": 1.95, "stable_charges": [1, 0, -1], "transition_levels": [{"charges": "+1/0", "above_valence_band_eV": 1.73, "below_conduction_band_eV": 0.22}, {"charges": "0/-1", "above_valence_band_eV": 1.84, "below_conduction_band_eV": 0.11}], "formation_energy_with_fermi_level_at_valence_band_top_eV": {"+1": 1.18, "0": 2.9, "-1": 4.74, "-2": 7.3}, "formation_energy_with_fermi_level_in_mid_gap_eV": 2.15, "growth_for_these_energies": {"favours_the_defect": "most", "chemical_potentials_from_elements_at_0_K_eV": {"Gd": -3.52, "Zn": -0.93}, "in_equilibrium_with": ["the phases into which the crystal would decompose, in its place", "solid ZnSnP₂ from the Materials Project", "solid GdP from the Materials Project", "solid SnP from our own calculations"]}, "unpaired_electrons_outside_4f_shells": {"+1": 0, "0": 1, "-1": 0}, "capture_of_a_carrier": {"charge_before": 0, "captures": "hole", "zero_phonon_line_eV": 1.73, "relaxation_energy_eV": 0.08, "mean_phonon_energy_meV": null, "huang_rhys_factor": null, "classical_barrier_to_nonradiative_capture_eV": null, "emission_peak_if_radiative_eV": 1.65, "emission_width_at_300_K_eV": 0.15}}, "ground_state": {"method": "r²SCAN", "program": "our DFT code", "energy_above_hull_meV_per_atom": 9, "magnetic_order": "none"}, "notes_on_the_results": {"notes": ["Charges from +1 to −3 were calculated, in a supercell of 48 atoms whose images lie 10.3 Å apart. There, at one mean-value k-point, away from Γ, VASP relaxed 23 defect structures with PBEsol, and then, with r²SCAN, the best at each charge that the defect held. A relaxation stops, often at its first step in the second functional, once it is predicted to gain under 4 meV more in the first or 8 meV in the second, and that gain is counted. One that runs out of steps may have up to 50 meV left. The size correction (after Kumagai and Oba) uses a static permittivity of 12.1. Of two sites it is on the one that is lowest at a charge of +1, by 0.36 eV in PBEsol. Its other charges were started only there, and on another site its levels may differ.", "Aligned by the mean electrostatic potential, HSE06's valence-band top lies 0.30 eV below r²SCAN's, and its conduction-band bottom 0.17 eV above r²SCAN's, whose gap is 1.48 eV with the supercell's settings. These values leave out spin–orbit coupling, which narrows the ground state's gap by 0.02 eV. Unless it is said below, a deep level stays put while those edges move, so its depth changes by that edge's shift.", "The formation energies and levels are from single points in our DFT code with r²SCAN, at the same k-point, on the structures that VASP relaxed: the perfect cell's and the defect's at charges of +1, 0, −1, −2 and −3. The elements' energies are our DFT code's too, as the chemical potentials are. The structures, the spins, the orbitals that decide which states count and the relaxation that follows a capture are VASP's. So are r²SCAN's own gap and band edges above. In our DFT code, Gd's seven 4f electrons are in the valence, with their spins parallel to any others.", "At a charge of +1, it has 4 P at 2.69 Å, where Zn had 4 P at 2.39 Å. At a charge of 0, with one unpaired electron and 44% of the atoms' spin on one Gd, it has 4 P at 2.68 Å, where Zn had 4 P at 2.39 Å. At a charge of −1, it has 4 P at 2.66 to 2.78 Å and 1 Sn at 3.15 Å, where Zn had 4 P at 2.39 Å, and lies 0.6 Å off the site, and one P atom has moved 0.8 Å away from the defect's site.", "These energies put the crystal 9 meV per atom above its competing phases of other formulas, which is within the functional's error, so it is taken as level with them, which narrows the chemical potentials' range or fixes them.", "At a charge of 0 the defect can capture a hole from the valence-band top, which frees 1.73 eV. The atoms then move, and give 0.08 eV to phonons, so the emission peaks at 1.65 eV. Of that relaxation, 0.03 eV is the correction for the cell's size, mostly for the ions' polarisation beyond it. The motion and its forces are only those within the cell. They relax too little within the cell for the phonons' energy to be told from noise, but by a classical estimate the band is 0.15 eV wide at half its height at 300 K. As it came, that energy is 27 meV, for a Huang–Rhys factor of 2.8, which is only for information. The two states' parabolas cross 8.8 eV up, which is the classical barrier to capture without light. Any error in HSE06's gap passes into these energies. This isn't the light of a transition within Gd's own d or f shells, which wasn't calculated. With so little relaxation the barrier can't be told from noise either. In our tests in GaN, this method's emission peaks were 0.15 to 0.9 eV too low.", "In VASP the 4f electrons of Gd are held in the core, so any band edge, level or trapping that they would bring is left out.", "These numbers aren't settled, and are only for information. With the Fermi level at the valence-band top, the formation energy came out at 9.81 eV at a charge of −3.", "At a charge of −2, where it isn't stable, the last carriers may be the band's own, which only so small a cell holds near the defect. The level (0/−1) lies inside r²SCAN's own conduction band, and would leave the gap if it moved with that edge to HSE06's. The level (0/−1) lies so near the conduction-band bottom that the charge −1 may not be stable. The charge 0 is stable by only 0.06 eV, which is within this method's error, so it may not be stable at all. Only the nearest neighbours are listed, so longer bonds may be left out."]}, "run_times": {"this_property": ["Our DFT code, r²SCAN single point, 7 runs: from 6 s (8 atoms, 4×4×4 k-mesh) to 54 s (48 atoms, 1 k-point, spin-polarised, charged cell) on 4 vCPUs (Intel Xeon), summing to 3.9 min.", "Our DFT code, HSE06 single point with band energies (8 atoms, 5×5×5 k-mesh, bands at 6 k-points): 51 s on 16 vCPUs (AMD EPYC).", "Our DFT code, r²SCAN single point with band energies (8 atoms, 128 k-points, bands at 4 k-points): 5 s on 4 vCPUs (Intel Xeon 6975P-C).", "Our DFT code, r²SCAN DFPT Γ-point phonons, permittivity and Born charges with their ground state (8 atoms, 5×5×5 k-mesh, further k-points of its own for the field's response): 18 s on 16 vCPUs (AMD EPYC).", "pydefect, finite-size charge corrections, 28 runs: 2 to 3 s each on 4 vCPUs, summing to 67 s.", "Its runs, timed or not, include those on the perfect crystal, and any on an element, but not those behind its hull of competing phases."]}}